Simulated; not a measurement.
{"formula": "Y4Bi3Te", "space_group": "I4/mmm", "property": "orbital make-up of the electronic states", "method": {"name": "r²SCAN+rVV10, with Löwdin's projections of the states", "program": "our DFT code", "known_error": "In our tests on 61 crystals, our DFT code and VASP agreed within 0.05 eV on a centre and 1 point on a share nine times in ten, but another choice of orbitals often changes a share by 10 to 60% of itself, and typically moves a centre by 0.1 eV, or by 0.3 for an early metal's d and 0.7 for a metal's p."}, "notes": ["Our DFT code projects the states on free atoms' orbitals, made orthogonal by Löwdin's method, and our own script averages over energy, so counts and shares are approximate.", "A shell's centre is the mean energy of the middle 80% of its filled states, over all its element's atoms, and its marks are the means around their 10% and 90% points. Its count includes its share of the bonds, so a formally empty shell has one too.", "Energies are from the Fermi level, and states are counted down to −17 eV. A shell may have gaps between its marks, so its centre is a mean and needn't be a level. Weight in a distant band can pull a mark far out, and the centre too.", "Densities of states are of both spins, and are converged to about 5%, except beside narrow peaks and in dips. Those at the Fermi level are averaged over about 0.1 eV, so beside a steep edge they take in its tail.", "The rest of the states lies in shells that aren't named, such as most elements' outer s, or in no orbital, as between the atoms. Most metals' empty p shells aren't projected on, so their neighbours' counts and shares take in part of that weight.", "The d shell of Y is wide enough to take in part of the neighbours' states, so its weight in the filled states and at the Fermi level can be too high.", "These states are calculated without spin–orbit coupling, which would split Bi 6p and Te 5p."], "values": {"filled_shells": {"Y 4d": {"electrons_per_atom": 2.0, "centre_eV": null, "lower_mark_eV": null, "upper_mark_eV": -1.0}, "Bi 6s": {"electrons_per_atom": 1.6, "centre_eV": -11.39, "lower_mark_eV": -11.7, "upper_mark_eV": -10.9}, "Bi 6p": {"electrons_per_atom": 3.9, "centre_eV": -2.83, "lower_mark_eV": -4.4, "upper_mark_eV": -1.7}, "Te 5s": {"electrons_per_atom": 1.6, "centre_eV": -12.72, "lower_mark_eV": -12.9, "upper_mark_eV": -12.2}, "Te 5p": {"electrons_per_atom": 4.6, "centre_eV": -4.41, "lower_mark_eV": -5.1, "upper_mark_eV": -2.9}}, "states_at_the_fermi_level_per_eV_per_atom": 0.25, "mean_states_per_eV_per_atom_in_ranges_from_the_fermi_level": {"−1.5 to 0 eV": 0.15, "−0.3 to 0 eV": 0.21, "0 to 0.3 eV": 0.32, "0 to 1.5 eV": 0.65}, "shares_at_the_fermi_level_percent": {"Y 4d": 81, "Bi 6p": 11, "Te 5p": 2, "the rest": 5}, "states_at_the_fermi_level_per_eV_per_atom_of_its_element": {"Y 4d": 0.41, "Bi 6s": 0.002, "Bi 6p": 0.074, "Te 5s": 0.002, "Te 5p": 0.046}}, "structure": {"cell": {"a": 6.257, "c": 12.502}, "sites": [["Y", "4c", 0, 0.5, 0], ["Y", "4e", 0, 0, 0.2481], ["Bi", "2a", 0, 0, 0], ["Bi", "4d", 0, 0.5, 0.25], ["Te", "2b", 0, 0, 0.5]], "relaxed_in": "r²SCAN+rVV10", "starting_structure": "a calculated one from the Alexandria database"}, "ground_state": {"method": "r²SCAN+rVV10", "program": "our DFT code", "energy_above_hull_meV_per_atom": 0, "magnetic_order": "none"}, "notes_on_the_results": {"notes": ["Part of Y 4d lies far down, among the s bands, which pull its lower mark down to −8.6 eV, and can pull its centre too, which comes out at −3.06 eV, so neither is given as a value.", "Within 1.5 eV of the Fermi level the density of states, per eV and atom and averaged over about 0.1 eV, is highest (1.19) at the upper end of that range. Within 1.5 eV of the Fermi level it is lowest (0.079) at −0.85 eV."]}, "run_times": {"this_property": ["Our DFT code, r²SCAN+rVV10 single point with density of states (8 atoms, 7×7×7 k-mesh, 12×12×12 k-mesh for the density of states): 15 s on 16 vCPUs (AMD EPYC)."]}}